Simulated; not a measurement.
{"formula": "Sc5Ge3", "space_group": "P6_3/mcm", "property": "cell", "units": {"volume": "Å³ per atom", "a": "Å", "c": "Å"}, "notes": ["A calculated cell leaves out zero-point and thermal expansion, unless its method names them.", "The starting structure is a calculated one from the Materials Project, with 16 atoms in the primitive cell.", "A method without structure_from relaxed the crystal itself. Its time sums all of its runs on this crystal, with any search of magnetic orders. A method with structure_from starts from that ground state, whose runs its time leaves out, and so does one with relaxed_again_from, which then relaxes the crystal by its own method. Runs on elements and free atoms, which many crystals share, are mostly left out too. Machines differ, so like runs' times can differ severalfold. K-points are counted before symmetry."], "calculated": {"learned potentials": [{"method": "MACE-MPA-0 (a learned potential that was trained on PBE), at its own relaxed structure and not DFT's", "program": "UPET 0.3.1; MACE 0.3.16; ASE 3.30", "calculation": "a look by learned potentials", "values": {"volume": 20.32}, "vCPU_hours": 0.22, "longest_run": "The learned potentials MACE-MPA-0, PET-MAD, PET-OMat and PET-OMATPES, relaxation in each (36 atoms): 47 s on 4 vCPUs (Intel Xeon)", "time_is_shared_with": ["PET-MAD", "PET-OMATPES", "PET-OMat"]}, {"method": "PET-MAD (a learned potential that was trained on r²SCAN), at its own relaxed structure and not DFT's", "program": "UPET 0.3.1; MACE 0.3.16; ASE 3.30", "calculation": "a look by learned potentials", "values": {"volume": 20.04}, "vCPU_hours": 0.22, "longest_run": "The learned potentials MACE-MPA-0, PET-MAD, PET-OMat and PET-OMATPES, relaxation in each (36 atoms): 47 s on 4 vCPUs (Intel Xeon)", "time_is_shared_with": ["PET-OMATPES", "PET-OMat", "MACE-MPA-0"]}, {"method": "PET-OMat (a learned potential that was trained on PBE), at its own relaxed structure and not DFT's", "program": "UPET 0.3.1; MACE 0.3.16; ASE 3.30", "calculation": "a look by learned potentials", "values": {"volume": 20.28}, "vCPU_hours": 0.22, "longest_run": "The learned potentials MACE-MPA-0, PET-MAD, PET-OMat and PET-OMATPES, relaxation in each (36 atoms): 47 s on 4 vCPUs (Intel Xeon)", "time_is_shared_with": ["PET-MAD", "PET-OMATPES", "MACE-MPA-0"]}, {"method": "PET-OMATPES (a learned potential that was trained on r²SCAN), at its own relaxed structure and not DFT's", "program": "UPET 0.3.1; MACE 0.3.16; ASE 3.30", "calculation": "a look by learned potentials", "values": {"volume": 20.19}, "vCPU_hours": 0.22, "longest_run": "The learned potentials MACE-MPA-0, PET-MAD, PET-OMat and PET-OMATPES, relaxation in each (36 atoms): 47 s on 4 vCPUs (Intel Xeon)", "time_is_shared_with": ["PET-MAD", "PET-OMat", "MACE-MPA-0"]}], "the local density approximation": [{"method": "LDA", "program": "our DFT code", "values": {"volume": 18.91, "a": 7.795, "c": 5.751}, "vCPU_hours": 0.42, "longest_run": "Our DFT code, LDA single point (16 atoms, 150 k-points, spin-polarised, light settings): 48 s on 4 vCPUs (Intel Xeon)"}], "GGAs": [{"method": "AM05", "program": "VASP 6.6.1", "values": {"volume": 19.56, "a": 7.882, "c": 5.816}}, {"method": "BLYP", "program": "our DFT code", "values": {"volume": 20.99, "a": 8.029, "c": 6.016}, "vCPU_hours": 1.0, "longest_run": "Our DFT code, BLYP single point (16 atoms, 150 k-points, spin-polarised, light settings): 76 s on 4 vCPUs (Intel Xeon)"}, {"method": "PBE", "program": "VASP 6.6.1", "values": {"volume": 20.29, "a": 7.965, "c": 5.907}}, {"method": "PBE", "program": "our DFT code", "values": {"volume": 20.29, "a": 7.967, "c": 5.905}, "vCPU_hours": 0.94, "longest_run": "Our DFT code, PBE single point (16 atoms, 441 k-points): 75 s on 4 vCPUs (Intel Xeon)"}, {"method": "PBEsol", "program": "our DFT code", "values": {"volume": 19.55, "a": 7.877, "c": 5.82}, "vCPU_hours": 0.3, "longest_run": "Our DFT code, PBEsol single point (16 atoms, 150 k-points, spin-polarised, light settings): 49 s on 4 vCPUs (Intel Xeon)"}, {"method": "PBEsol", "program": "VASP 6.6.1", "values": {"volume": 19.54, "a": 7.876, "c": 5.82}}, {"method": "revPBE", "program": "our DFT code", "values": {"volume": 20.71, "a": 8.017, "c": 5.954}, "vCPU_hours": 0.99, "longest_run": "Our DFT code, revPBE single point (16 atoms, 150 k-points, spin-polarised, light settings): 71 s on 4 vCPUs (Intel Xeon)"}, {"method": "RPBE", "program": "our DFT code", "values": {"volume": 20.87, "a": 8.036, "c": 5.971}, "vCPU_hours": 0.95, "longest_run": "Our DFT code, RPBE single point (16 atoms, 150 k-points, spin-polarised, light settings): 74 s on 4 vCPUs (Intel Xeon)"}], "GGAs with dispersion forces": [{"method": "BEEF-vdW", "program": "VASP 6.6.1", "values": {"volume": 20.26, "a": 7.968, "c": 5.895}}, {"method": "optB86b-vdW", "program": "VASP 6.6.1", "values": {"volume": 19.79, "a": 7.906, "c": 5.848}}, {"method": "optB88-vdW", "program": "VASP 6.6.1", "values": {"volume": 20.02, "a": 7.928, "c": 5.883}}, {"method": "PBE+D3", "program": "our DFT code", "values": {"volume": 19.48, "a": 7.875, "c": 5.802}, "vCPU_hours": 0.98, "longest_run": "Our DFT code, PBE+D3 single point (16 atoms, 150 k-points, spin-polarised, light settings): 84 s on 4 vCPUs (Intel Xeon)"}, {"method": "rev-vdW-DF2", "program": "VASP 6.6.1", "values": {"volume": 19.85, "a": 7.912, "c": 5.857}}, {"method": "revPBE+D3", "program": "our DFT code", "values": {"volume": 19.17, "a": 7.844, "c": 5.757}, "vCPU_hours": 0.82, "longest_run": "Our DFT code, revPBE+D3 single point (16 atoms, 150 k-points, spin-polarised, light settings): 2.0 min on 4 vCPUs (Intel Xeon)"}, {"method": "rVV10", "program": "VASP 6.6.1", "values": {"volume": 20.39, "a": 7.983, "c": 5.912}}, {"method": "vdW-DF-cx", "program": "VASP 6.6.1", "values": {"volume": 19.6, "a": 7.885, "c": 5.824}}, {"method": "vdW-DF2", "program": "VASP 6.6.1", "values": {"volume": 21.27, "a": 8.075, "c": 6.026}}, {"method": "vdW-DF3-opt2", "program": "VASP 6.6.1", "values": {"volume": 19.75, "a": 7.902, "c": 5.846}}], "meta-GGAs": [{"method": "LAK", "program": "VASP 6.6.1", "values": {"volume": 20.53, "a": 8.008, "c": 5.915}}, {"method": "MS2", "program": "VASP 6.6.1", "values": {"volume": 19.87, "a": 7.914, "c": 5.859}}, {"method": "revTPSS", "program": "VASP 6.6.1", "values": {"volume": 19.75, "a": 7.906, "c": 5.838}}, {"method": "r²SCAN", "program": "our DFT code", "values": {"volume": 20.12, "a": 7.936, "c": 5.902}, "vCPU_hours": 0.8, "H100_GPU_hours": 0.00094, "longest_run": "Our DFT code, r²SCAN single point (16 atoms, 150 k-points, spin-polarised, light settings): 61 s on 4 vCPUs (Intel Xeon 6975P-C)"}, {"method": "r²SCAN", "program": "VASP 6.6.1", "values": {"volume": 20.13, "a": 7.937, "c": 5.902}}, {"method": "r²SCAN", "program": "ABINIT 10.8.3", "values": {"volume": 20.16, "a": 7.941, "c": 5.907}}, {"method": "r²SCAN+D3", "program": "our DFT code", "values": {"volume": 19.76, "a": 7.896, "c": 5.854}, "vCPU_hours": 0.98, "longest_run": "Our DFT code, r²SCAN+D3 single point (16 atoms, 150 k-points, spin-polarised, light settings): 91 s on 4 vCPUs (Intel Xeon)"}, {"method": "r²SCAN+D4", "program": "our DFT code", "values": {"volume": 19.93, "a": 7.915, "c": 5.877}, "vCPU_hours": 0.97, "longest_run": "Our DFT code, r²SCAN+D4 single point (16 atoms, 150 k-points, spin-polarised, light settings): 2.0 min on 4 vCPUs (Intel Xeon)"}, {"method": "r²SCAN+rVV10", "program": "our DFT code", "values": {"volume": 19.94, "a": 7.918, "c": 5.877}, "vCPU_hours": 0.96, "longest_run": "Our DFT code, r²SCAN+rVV10 single point (16 atoms, 441 k-points): 62 s on 4 vCPUs (AMD EPYC 7R32)"}, {"method": "SCAN", "program": "VASP 6.6.1", "values": {"volume": 19.9, "a": 7.914, "c": 5.87}}], "hybrid functionals": [{"method": "B3LYP", "program": "our DFT code", "values": {"volume": 20.52, "a": 7.971, "c": 5.967}, "vCPU_hours": 4.4, "H100_GPU_hours": 0.00094, "longest_run": "Our DFT code, B3LYP relaxation (16 atoms, 80 k-points, 5 steps): 14 min on 16 vCPUs (Intel Xeon)"}, {"method": "HSE06", "program": "our DFT code", "values": {"volume": 20.08, "a": 7.932, "c": 5.896}, "vCPU_hours": 2.5, "H100_GPU_hours": 0.00094, "longest_run": "Our DFT code, HSE06 relaxation (16 atoms, 80 k-points, 4 steps): 6.3 min on 16 vCPUs (Intel Xeon)"}, {"method": "HSE06", "program": "VASP 6.6.1", "values": {"volume": 20.07, "a": 7.928, "c": 5.9}}, {"method": "HSE06+D3", "program": "our DFT code", "values": {"volume": 19.05, "a": 7.815, "c": 5.763}, "vCPU_hours": 3.7, "longest_run": "Our DFT code, HSE06+D3 relaxation (16 atoms, 80 k-points, 6 steps): 10 min on 16 vCPUs (Intel Xeon)"}, {"method": "HSEsol", "program": "our DFT code", "values": {"volume": 19.56, "a": 7.868, "c": 5.837}, "vCPU_hours": 5.3, "H100_GPU_hours": 0.00094, "longest_run": "Our DFT code, HSEsol relaxation (16 atoms, 80 k-points, 6 steps): 17 min on 16 vCPUs (Intel Xeon)"}, {"method": "PBE0", "program": "our DFT code", "values": {"volume": 20.02, "a": 7.928, "c": 5.885}, "vCPU_hours": 2.8, "H100_GPU_hours": 0.00094, "longest_run": "Our DFT code, PBE0 relaxation (16 atoms, 80 k-points, 4 steps): 7.3 min on 16 vCPUs (Intel Xeon)"}, {"method": "r²SCAN0", "program": "our DFT code", "values": {"volume": 19.97, "a": 7.916, "c": 5.889}, "vCPU_hours": 4.2, "H100_GPU_hours": 0.00094, "longest_run": "Our DFT code, r²SCAN0 relaxation (16 atoms, 80 k-points, 4 steps): 13 min on 16 vCPUs (Intel Xeon)"}, {"method": "r²SCANh", "program": "our DFT code", "values": {"volume": 20.05, "a": 7.927, "c": 5.895}, "vCPU_hours": 2.0, "H100_GPU_hours": 0.00094, "longest_run": "Our DFT code, r²SCANh relaxation (16 atoms, 80 k-points, 4 steps): 4.5 min on 16 vCPUs (AMD EPYC)"}]}, "without_a_value": [{"methods": ["r²SCAN-L in VASP"], "why": "Our set-up doesn't run it."}, {"methods": ["OFR2 in VASP"], "why": "Our set-up doesn't run it."}]}